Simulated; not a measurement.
{"formula": "PbBiF5", "space_group": "P1", "property": "effective masses", "method": {"name": "r²SCAN without spin–orbit coupling or phonons, as the bare bands' conductivity masses, averaged over each edge's carriers at 300 K", "program": "The DFT code and BoltzTraP2 26.3.1"}, "notes": ["A carrier's mass is the harmonic mean over directions.", "The distance to the next band is the least at one k-point, among the states within 0.1 eV of the edge.", "Spin–orbit coupling on its heavy atoms can change the masses markedly.", "Coordinates of k are in the reciprocal axes of the conventional cell.", "The remaining notes are on the crystal's structure and ground state.", "Without spin–orbit coupling, the gap in r²SCAN of a compound of Pb, Bi or Po can be far wider than the real one, as it is in PbTe and Bi₂Te₃.", "With spin–orbit coupling a gap in r²SCAN is usually too narrow, so it needn't be nearer the real one than the gap without."], "caution": "Some of these results are doubtful; see the notes after them.", "values": {"electron_mass_mₑ": 1.3, "electron_masses_by_direction_mₑ": {"at 13° from [1−10]": 0.71, "at 6° from [11−1]": 1.5, "at 26° from [111]": 5.0}, "electron_density_of_states_mass_mₑ": 1.8, "effective_density_of_conduction_states_at_300_K_per_cm3": 5.8e+19, "conduction_bottom_at": "zone-boundary point k = (0, 0.5, −0.5)", "distance_to_the_next_conduction_band_eV": 0.34, "hole_mass_mₑ": 4.4, "hole_masses_by_direction_mₑ": {"at 19° from [1−10]": 3.0, "at 26° from the normal to the ac plane": 4.4, "at 16° from c": 8.4}, "hole_density_of_states_mass_mₑ": 7.2, "effective_density_of_valence_states_at_300_K_per_cm3": 4.8e+20, "valence_top_at": "near k = (−0.6, 0.37, 0.17)", "distance_to_the_next_valence_band_eV": 0.7}, "structure": {"cell": {"a": 4.085, "b": 4.306, "c": 7.076, "alpha": 91.45, "beta": 105.4, "gamma": 118.37}, "sites": [["Pb", "1a", 0, 0, 0], ["Bi", "1a", 0.89, 0.365, 0.5252], ["F", "1a", 0.262, 0.0734, 0.3624], ["F", "1a", 0.2951, 0.603, 0.9115], ["F", "1a", 0.5525, 0.2058, 0.737], ["F", "1a", 0.6951, 0.7739, 0.5406], ["F", "1a", 0.7882, 0.3339, 0.1829]], "relaxed_in": "r²SCAN", "starting_structure": "a calculated one from the Materials Project"}, "ground_state": {"method": "r²SCAN", "program": "dft", "energy_above_hull_meV_per_atom": 53, "magnetic_order": "none"}, "notes_on_the_results": {"on_the_method": {"known_error": "We have no test on bands as narrow as its holes', whose masses depend strongly on the functional, and whose real carriers often hop as small polarons."}}, "run_times": {"this_property": ["r²SCAN single point with band energies, 3 runs (7 atoms, 96 k-points): from 17 s (bands at 1 k-point) to 43 s (bands at 252 k-points) on 4 vCPUs (Intel Xeon), summing to 1.7 min.", "r²SCAN single point with band energies, 3 runs (7 atoms, 96 k-points): from 4 s (bands at 314 k-points) to 20 s (bands at 320 k-points) on 16 vCPUs, summing to 36 s.", "BoltzTraP2, band interpolation and Boltzmann transport (7 atoms, 3 bands, 789 irreducible k-points): 13 s on 4 vCPUs (Intel Xeon).", "Together these used 17 vCPU-minutes."]}}